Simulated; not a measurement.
{"formula": "TiTaPdAu", "space_group": "P4mm", "property": "optical response and colour of a metal", "method": {"name": "r²SCAN", "program": "dft", "known_error": "In our tests on 21 metals, its reflectance near 633 nm missed the measured one by 4 percentage points in the median, but by 19 to 28 in copper, TiN and AuAl₂, and in an earlier test by 38 in VN."}, "notes": ["The spectrum is that of independent particles, without local fields or spin–orbit coupling. The free electrons' damping isn't calculated, but taken as 0.1 eV. The transitions between bands are smeared by 0.1 eV, and their lifetimes, which would smooth peaks and dips, are left out.", "A reflectance is a flat surface's at normal incidence, and the colour is that of its mirror reflection in daylight. They and ε are means over polarisations. The film is free-standing and has that mean ε, and the sunlight is AM1.5G. The sphere is far smaller than the wavelength, and a value for a range is a mean over photon energy.", "r²SCAN puts the filled d bands of Au too high, so any transitions from them begin too low, in a true metal by some tenths of an eV.", "The lowest plasmon is taken as the first energy at which ε₁ rises through zero with an ε₂ under 2, or under 5 if that zero is sharp. The strongest peak of energy loss can lie far higher. Over 8 eV ε₁ often grazes zero, so the plasmon can be many eV wide, and another zero could have counted. Its energy hasn't been tested against measurement."], "structure": {"cell": {"a": 3.285, "c": 6.121}, "sites": [["Ti", "1a", 0, 0, 0], ["Ta", "1b", 0.5, 0.5, 0.2779], ["Pd", "1a", 0, 0, 0.5035], ["Au", "1b", 0.5, 0.5, 0.7718]], "relaxed_in": "r²SCAN", "starting_structure": "a calculated one from the Alexandria database"}, "values": {"unscreened_plasma_energy_of_free_electrons_eV": 4.3, "least_unscreened_plasma_energy_over_polarisations_eV": 3.2, "polarisation_of_plasmon_and_onset": "across c", "lowest_plasmon_eV": 13.19, "interband_onset_eV": null, "reflectance_percent": {"450 nm": 50, "550 nm": 60, "633 nm": 59, "650 nm": 58}, "permittivity_at_633_nm": {"ε1": 4.0, "ε2": 31}, "interband_ε2": {"0.5 eV": 11, "0.75 eV": 16, "1 eV": 29, "1.25 eV": 29, "1.5 eV": 27, "2 eV": 29, "3 eV": 16, "5 eV": 9.6}, "colour_CIELAB": {"L*": 81, "a*": -3, "b*": 8, "C*": 9}, "sunlight_absorbed_by_an_opaque_piece_percent": 44, "daylight_through_a_10_nm_film_percent": 17, "width_of_hyperbolic_range_eV": 0.0, "absorption_of_a_small_sphere_in_water_um2_per_um3": {"400 to 700 nm": 12, "700 to 1350 nm": 3.9}, "mean_interband_ε2_from_800_to_2500_nm": 23}, "ground_state": {"method": "r²SCAN", "program": "dft", "energy_above_hull_meV_per_atom": 45, "magnetic_order": "none"}, "notes_on_the_results": {"notes": ["The free electrons' plasma energy is 4.30 eV (4.8 across c and 3.2 along c). The plasmon is given for light polarised across c, where the crystal conducts best. That polarisation's ε₁ first rises through zero at 0.78 eV, but with an ε₂ of 24 that is too damped to count as a plasmon. The lowest zero that is sharp, or has little loss, is the plasmon at 13.19 eV.", "Up to 8 eV, the mean ε₂ of the transitions between bands has local peaks of 30 at 1.2 eV and 32 at 1.9 eV. For light polarised across c, the ε₂ of the transitions between bands is already over 1 at 0.3 eV, the lowest energy that is looked at, so no onset is given. A clear window, in which it stays under 1 just above the plasmon, is looked for only where the plasmon lies under 5 eV.", "At 633 nm, by axis, ε is −1.7 + 35i across c and 15 + 23i along c. Depending on the polarisation, it reflects 63% across c and 51% along c, a contrast of 12 points.", "The absorption of a small sphere of it in water has no strong, clear peak between 0.5 and 5 eV, but rises to 53 μm² per μm³ by 5 eV. The sphere's plasmon needs ε₁ near −3.5 and a small ε₂.", "From 1.94 eV to 2.73 eV, ε₁ is negative for one polarisation and positive for another, and that is the widest of several such stretches. But to count as hyperbolic it has to be larger in size than ε₂ in both, and no such range is 0.05 eV wide. Within that stretch it comes nearest at 2.28 eV, where ε is −7.3 + 24i across c and 9.0 + 29i along c."]}, "run_times": {"this_property": ["r²SCAN single point with independent-particle optics (4 atoms, 968 k-points, 484-point k-mesh for the optics, 68 bands, k·p interpolation between the k-points): 43 s on 4 vCPUs (AMD EPYC)."]}}